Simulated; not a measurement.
{"formula": "HfFeCoSn", "space_group": "F-43m", "property": "Bader charges", "method": {"name": "r²SCAN, with Bader's analysis of the density", "program": "our DFT code", "known_error": "In our tests on over 100 crystals, our DFT code's and VASP's mean charges of an element differed by 0.01 e in the median, and by about 0.3 e at most, in perchlorates, where our DFT code's match a calculation with all the electrons."}, "notes": ["A Bader charge is not an oxidation state: in a salt it's usually smaller, and in an alloy it also counts how the atoms share the space.", "Our own script averages the atoms' charges, and gives any maximum of the density on a bond between two like atoms of a non-metal or metalloid to those atoms.", "Electrons between the atoms, as in an electride, count as an atom's unless the density has a maximum there.", "The values leave out spin–orbit coupling.", "The remaining notes are on the crystal's structure and ground state.", "r²SCAN puts the magnetic metals Cr, Fe and Co too low in energy beside many of their compounds, so one that has been made can seem unstable, most of all where that element is among its competing phases.", "r²SCAN can give a metal moments that are too large, or that the real one lacks, and can choose the wrong order."], "caution": "The crystal's structure or ground state is in some doubt; see the notes after the results.", "values": {"mean_charges_e": {"Hf": 1.37, "Fe": -0.56, "Co": -0.64, "Sn": -0.18}, "mean_basin_volumes_Å3": {"Hf": 13.5, "Fe": 14.3, "Co": 14.4, "Sn": 18.6}}, "structure": {"cell": {"a": 6.246}, "sites": [["Hf", "4a", 0, 0, 0], ["Fe", "4c", 0.25, 0.25, 0.25], ["Co", "4d", 0.75, 0.75, 0.75], ["Sn", "4b", 0.5, 0.5, 0.5]], "relaxed_in": "r²SCAN", "starting_structure": "a calculated one from the Open Quantum Materials Database"}, "ground_state": {"method": "r²SCAN", "program": "our DFT code", "energy_above_hull_meV_per_atom": 76, "magnetic_order": "antiferromagnetic"}, "notes_on_the_results": {"notes": ["The remaining notes are on the crystal's structure and ground state.", "In its magnetic order, a distortion strains the crystal by up to 2.1%, which is averaged out in the structure that is given."]}, "run_times": {"this_property": ["Our DFT code, r²SCAN single point with Bader charges (8 atoms, 720 k-points, spin-polarised): 3.3 min on 4 vCPUs (AMD EPYC)."]}}